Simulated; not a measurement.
{"formula": "Y2Ag3SnSe6", "space_group": "C2/m", "property": "relaxed structure and formation energy", "method": {"name": "r²SCAN", "program": "dft", "known_error": "On compounds other than oxides and halides in our tests, it missed measured formation enthalpies by 0.06 eV per atom and volumes by 1.6% on average. Its competing phases and elements may have used any of our builds. Put on one zero, their energies agreed within 0.13 meV per atom in nine of ten, but about one magnetic run in fifty ended in another state."}, "notes": ["The values with spin–orbit coupling rest on a further run, with no atom moved. All the others leave it out.", "The hull is built from a list of measured and predicted phases of these elements, in the same method. Most of those were relaxed by a learned potential and then loosely by DFT, which in a few left the potential's cell as it was.", "In our tests the cohesive energies of 22 transition metals missed by 0.4 eV per atom on average, and a compound carries its elements' errors in proportion.", "The states at the Fermi level are averaged over about 0.1 eV.", "A label such as Ag1 counts that element's sites, in the structure's order.", "Our list of phases has no other structure of this formula, so none was compared."], "caution": "Some of these results are doubtful; see the notes after them.", "structure": {"cell": {"a": 17.942, "b": 4.091, "c": 7.96, "beta": 100.83}, "sites": [["Ag", "2a", 0, 0, 0], ["Ag", "4i", 0.3262, 0, 0.6657], ["Y", "4i", 0.334, 0, 0.1665], ["Sn", "2c", 0, 0, 0.5], ["Se", "4i", 0.1627, 0, 0.5796], ["Se", "4i", 0.1706, 0, 0.0862], ["Se", "4i", 0.4992, 0, 0.2438]], "relaxed_in": "r²SCAN", "before_relaxation": {"source": "a calculated one from the Alexandria database", "space_group": "C2/m", "cell": {"a": 19.236, "b": 4.071, "c": 7.808, "beta": 101.87}, "sites": [["Ag", "2a", 0, 0, 0], ["Ag", "4i", 0.3008, 0, 0.6541], ["Y", "4i", 0.3289, 0, 0.1716], ["Sn", "2c", 0, 0, 0.5], ["Se", "4i", 0.1543, 0, 0.5616], ["Se", "4i", 0.1748, 0, 0.0891], ["Se", "4i", 0.4856, 0, 0.2297]]}}, "values": {"formation_energy_eV_per_atom": -1.022, "energy_above_hull_meV_per_atom": 47, "cohesive_energy_eV_per_atom": 3.96, "band_gap_eV": 0.0, "states_at_fermi_level_per_eV_per_atom": 0.19, "unenhanced_sommerfeld_coefficient_mJ_per_K2_per_mol_of_atoms": 0.45, "density_g_per_cm3": 6.33, "volume_Å3_per_atom": 23.91, "magnetic_order": "none", "formation_energy_with_spin_orbit_eV_per_atom": -1.018, "band_gap_with_spin_orbit_eV": 0.0, "states_at_fermi_level_with_spin_orbit_per_eV_per_atom": 0.19, "dimensions_of_bonding": 3, "is_polar": false, "nearest_neighbours_Å": {"Ag–Se": 2.82, "Y–Se": 2.86, "Sn–Se": 2.87}, "neighbours": {"Ag1 and Ag2": "6 Se at 2.82 to 3.08 Å [AgSe₆ octahedron]", "Y": "6 Se at 2.86 to 2.91 Å [YSe₆ octahedron]", "Sn": "6 Se (2 at 2.87 and 4 at 2.89 Å) [SnSe₆ octahedron]", "Se1": "3 Ag (2 at 2.86 and 1 at 2.88 Å), 1 Sn at 2.87 Å and 2 Y at 2.87 Å", "Se2": "3 Ag (2 at 2.84 and 1 at 3.01 Å) and 3 Y (2 at 2.86 and 1 at 2.88 Å)", "Se3": "3 Ag (2 at 2.82 and 1 at 3.08 Å), 2 Sn at 2.89 Å and 1 Y at 2.91 Å"}, "shortest_distances_of_other_pairs_Å": {"Ag–Y": 3.96, "Ag–Sn": 3.98, "Ag–Ag": 3.99}, "lowest_mixture_of_other_formulas": [{"formula": "YAgSe2", "space_group": "P-42_1m", "share_of_atoms": 0.667, "formation_energy_eV_per_atom": -1.434, "structure_is_by_analogy": true}, {"formula": "AgSnSe2", "space_group": "R-3m", "share_of_atoms": 0.333, "formation_energy_eV_per_atom": -0.337, "structure_is_from": "the Materials Project"}], "energy_above_that_mixture_meV_per_atom": 47}, "notes_on_the_results": {"notes": ["DFT reaches this structure both by itself and after a learned potential has taken the relaxation's first steps. No distortion of lower symmetry was looked for, except any that an order of spins or orbitals brings, so the crystal may be unstable against one.", "The crystal's relaxation moved far from the starting structure.", "Through its 6 Se, Ag1 shares edges with 6 Ag, 4 Y and 2 Sn, and corners with 2 Y and 4 Sn. Through its 6 Se, Ag2 shares edges with 6 Ag, 4 Y and 2 Sn, and corners with 5 Y and 1 Sn. Through its 6 Se, Y shares edges with 6 Ag, 4 Y and 2 Sn, and corners with 6 Ag. Through its 6 Se, Sn shares edges with 6 Ag, 4 Y and 2 Sn, and corners with 6 Ag.", "The formation energy is relative to fcc Ag, hcp Y (ferromagnetic in r²SCAN, unlike the real metal; the moments lower that metal by about 40 meV per Y atom), grey Sn and trigonal Se.", "No lower state came from starting with parallel spins.", "Its Fermi level lies about 0.8 eV below a gap of about 0.8 eV, with 1 hole between them for every 12 atoms."]}, "run_times": {"relaxation_and_ground_state": ["The learned potential PET-MAD, first guess at the structure, which DFT may not use (12 atoms): 11 s on 4 vCPUs (AMD EPYC).", "r²SCAN single point, 3 runs (12 atoms): from 14 s (135 k-points, light settings) to 21 s (36 k-points, spin-polarised) on 4 vCPUs (AMD EPYC), summing to 53 s.", "r²SCAN single point, 3 runs (12 atoms): from 10 s (135 k-points, spin-polarised, light settings) to 16 s (360 k-points) on 16 vCPUs (AMD EPYC), summing to 36 s.", "r²SCAN relaxation, 3 runs (12 atoms): from 7 s (60 k-points, 2 steps) to 22 s (162 k-points, 6 steps) on 16 vCPUs (AMD EPYC), summing to 43 s.", "r²SCAN single point with band energies (12 atoms, 200 k-points, bands at 225 k-points): 22 s on 16 vCPUs (AMD EPYC).", "r²SCAN single point with density of states (12 atoms, 80 k-points, 640-point k-mesh for the density of states): 19 s on 16 vCPUs (AMD EPYC).", "r²SCAN+SOC single point with density of states (12 atoms, 80 k-points, 640-point k-mesh for the density of states): 51 s on 16 vCPUs (AMD EPYC).", "Together these used 50 vCPU-minutes."]}}